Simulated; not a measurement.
{"formula": "Mn2Au3", "space_group": "C2/m", "property": "magnetocrystalline anisotropy and orbital moments", "method": {"name": "r²SCAN with spin–orbit coupling, in the projected form, by second variation, summed by tetrahedra", "program": "dft", "known_error": "On 20 ferromagnetic metals in our tests, given their measured structures and orders, it had the measured easy direction for 16 and the anisotropy constant within a factor of two for 10, but another order can reverse its sign. r²SCAN has no unique form for spins that can tilt. On 60 random magnets with small cells, in the DFT code but with smearing, older PAW data and coarser k-meshes, the spin–orbit part in its multicollinear form, which we trust less, differed from the projected form's by a median of 21%, and had the other sign for 6. In the projected form, second variation came within 10% of self-consistent runs for 56 of the 58 of those that had both."}, "notes": ["The anisotropy is for 0 K, and includes the dipolar energy.", "The remaining notes are on the crystal's structure and ground state.", "r²SCAN can give a metal moments that are too large, or that the real one lacks, and can choose the wrong order.", "r²SCAN's large moments on Mn made several metals' volumes over 5% too large in our tests."], "caution": "Some of these results are doubtful; see the notes after them.", "structure": {"cell": {"a": 9.04, "b": 3.937, "c": 6.364, "beta": 133.37}, "sites": [["Mn", "4i", 0.4061, 0, 0.2041], ["Au", "2a", 0, 0, 0], ["Au", "4i", 0.199, 0, 0.6126]], "relaxed_in": "r²SCAN", "starting_structure": "a calculated one from the Alexandria database"}, "values": {"anisotropy_constant_MJ_per_m3": 0.11, "anisotropy_energy_meV_per_magnetic_atom": 0.028, "easy_axis": "b", "hard_axis": "[0.27 0 1]", "direction_is_clear_of_the_k_point_error": false}, "ground_state": {"method": "r²SCAN", "program": "dft", "energy_above_hull_meV_per_atom": 11, "magnetic_order": "antiferromagnetic"}, "notes_on_the_results": {"notes": ["In the calculated order, spins are opposed in all of the Mn–Mn pairs at 2.88 Å and in all at 2.92 Å. The real crystal's pattern can be another.", "Spin–orbit coupling is added to the collinear state by second variation. In r²SCAN the spin moments within atomic spheres are Mn ±4.19 μB.", "The easiest direction comes out as b. Spins along [1 0 0.59] cost 0.028 meV per magnetic atom more, and along [0.27 0 1], the hardest, 0.247. The barrier between the first two is K = 0.110 MJ/m³, to within about 0.193 from the k-points and how they are summed. K is too near its error, so which direction is easier isn't settled.", "In meV per magnetic atom, the energy along [1 0 0.59] less that along b is made of +0.006 from spin–orbit coupling in second variation with smearing, +0.011 from removing the smearing and +0.011 from the dipolar fields between the atoms (without a sample's shape). Half the change in each element's spin–orbit energy is Mn −0.094, Au +0.106. That splits what two elements cause together equally between them, and would add up to the first part if second order were exact. The shares leave out what removing the smearing adds, so they are at best a rough guide to which element causes the anisotropy.", "Orbital moments projected on orthogonalised (Löwdin) atomic orbitals are all under 0.002 μB.", "The elements' parts nearly cancel, so second variation may be far off a self-consistent result.", "The dipolar part is summed over the spin density of the run without spin–orbit coupling. It leaves out each atom's field on itself, taking an atom to be all the points that lie nearest to it. With touching spheres as the atoms, it would be +0.009 meV per magnetic atom, in place of +0.011.", "In its projected form, r²SCAN sees the spin density only along the direction that is being tested, so a tilt of the spins away from that direction has no exchange field.", "The finest k-mesh has 15,552 points. The directions' energies are summed on it by tetrahedra, which have no smearing but converge more slowly with the k-mesh. The density, the spin and orbital moments and the elements' shares have a Gaussian smearing of 0.1 eV. The PAW data and the cutoff, of 528 eV, are the defaults of the DFT code.", "The remaining notes are on the crystal's structure and ground state.", "The crystal lies 11 meV per atom above another structure of this formula, one from Alexandria in space group I4/mmm."]}, "run_times": {"this_property": ["r²SCAN single point (5 atoms, 576 k-points, spin-polarised): 36 s on 4 vCPUs (Intel Xeon).", "NumPy and SciPy, dipolar sum over the spin density: 2 s on 4 vCPUs (Intel Xeon).", "r²SCAN single point with force-theorem magnetic anisotropy, continued from the converged state, 2 runs (5 atoms, 576 k-points, spin-polarised): 6.2 min (4,608-point k-mesh for the non-self-consistent bands) and 17 min (15,552-point k-mesh for the non-self-consistent bands) on 4 vCPUs (Intel Xeon).", "Together these used 96 vCPU-minutes."]}}